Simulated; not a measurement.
{"title": "H* + H* → H₂(g), at neighbouring atoms of two dimers in one row (Si–H and Si–H) on H-covered Si(001)-2×1, with one Ge atom just under the site", "sort": "recombinative desorption", "process": "epitaxy on Si from the vapour, or its doping, pretreatment or contamination", "equation": "H* + H* → H₂(g)", "surface": "H-covered Si(001)-2×1, with one Ge atom just under the site: rows of dimers, eight to a cell. Each dangling bond bears H. The site is neighbouring atoms of two dimers in one row (Si and Si), which each bear H. In the equation, * marks a group on the surface.", "series": [{"series": "recombinative desorption, as a guest atom changes (reaction: H* + H* → H₂(g); crystal: Si; face: (001)-2×1; cover of the other sites: H; at neighbouring atoms of two dimers in one row (Si–H and Si–H))", "what_changes": "a guest atom", "here": "with one Ge atom just under the site"}, {"series": "recombinative desorption, as the site changes (reaction: H* + H* → H₂(g); crystal: Si; face: (001)-2×1; cover of the other sites: H; a guest atom: with one Ge atom just under the site)", "what_changes": "the site", "here": "at neighbouring atoms of two dimers in one row (Si–H and Si–H)"}, {"series": "recombinative desorption, as the cover of the other sites changes (reaction: H* + H* → H₂(g); crystal: Si; face: (001)-2×1; a guest atom: with one Ge atom just under the site; at neighbouring atoms of two dimers in one row (Si–H and Si–H))", "what_changes": "the cover of the other sites", "here": "H"}, {"series": "recombinative desorption, as the reaction changes (crystal: Si; face: (001)-2×1; cover of the other sites: H; site: neighbouring atoms of two dimers in one row; a guest atom: with one Ge atom just under the site)", "what_changes": "the reaction", "here": "H* + H* → H₂(g), at neighbouring atoms of two dimers in one row (Si–H and Si–H)"}], "method": {"slab": "The slab has 7 atomic layers, and was built at the bulk's r²SCAN+rVV10 lattice constants. Its lowest two layers are held, as is the underside's ending of H. The top's reconstruction and cover were chosen, and weren't tested against others. For this record DFT relaxed all but the 64 held atoms of the slab's 160 (GeSi₁₁₁H₄₈), in a periodic cell of 15.37 by 15.37 Å at 90° (2.36 nm²) that is 25 Å high.", "dft": "Plane-wave PAW DFT in our DFT code, with a cutoff of 510 eV (around which the plane waves fade out), the single k-point (0.25, 0.25), Gaussian smearing of 0.02 eV and a dipole correction. Each gas is one molecule in a box, at the same cutoff. Structures were converged on r²SCAN+rVV10's own forces, to 0.03 eV/Å unless a doubt says otherwise, by our optimiser, in which a learned potential only chooses the next point. Each energy is then a single point with a search for lower electronic states, magnetic ones included. The values in HSE06-D3(BJ), rev-vdW-DF2, RPBE and ωB97M-V are such single points on r²SCAN+rVV10's structures, and not those methods' own minima or saddles. RPBE has no dispersion term, so can put a state that dispersion binds, as it does a large adsorbed molecule, far too high.", "search": "Paths were searched with the potential PET-MAD (PET-MAD-S 1.6, learned from r²SCAN without spin), with D3(BJ) added. From 1 choice of reacting atoms it relaxed 95 poses with the bonds half made, tried to climb from 1 of them to saddles, and drove the bonds from 10 other starts, and found 11 paths, repeats included. One of the lowest paths was then tried in DFT. Each saddle has a negative curvature in DFT, and was followed down on both sides. A lower path, or another reaction altogether, may exist.", "zero_point_terms": "They are harmonic, from the vibrations of 11 atoms at and around the reacting bonds, with all the others held. Each is for r²SCAN+rVV10's own states, and needn't suit a method whose value is between others."}, "known_errors": ["This sort of step missed our check against measurements. Against 6 measured barriers to the desorption of H₂ from Si, Ge and diamond, and of HCl and HBr from Ge, with zero-point terms added and the lowest of our mechanisms for each, r²SCAN+rVV10 was off by 0.33 eV on average (15% of their mean size), and too high in 4. On the same structures the error was 0.34 eV (15%) in HSE06-D3(BJ), 0.43 eV (19%) in rev-vdW-DF2, 0.49 eV (21%) in RPBE. Of 8 differences over 0.3 eV between those cases, r²SCAN+rVV10 had the right sign in 8, and was off by 0.63 eV (39%) on average. Most of the references rest on desorption peaks with an assumed prefactor, and are uncertain by about 15%. The largest misses, on diamond, are each for one mechanism. ", "In 94 random steps of this kind, a second search with two to four times the tries found a path more than 0.1 eV lower, or one with no barrier, in 6, where barriers averaged 1.0 eV. Six slower ones hadn't ended, and neither search can find a mechanism that wasn't among its routes.", "On our structures, mostly of non-metals, VASP's single points repeated 133 of r²SCAN+rVV10's barriers to 0.008 eV on average (1% of their mean size), and 159 reaction energies to 0.012 eV (1%). A finer k-mesh moved such values by under 0.01 eV on average (under 1%), and by 0.17 eV at most.", "Energies are electronic ones, extrapolated to no smearing, with no zero-point, thermal or entropy terms and no spin–orbit coupling. They hold for this slab and coverage, and the slab's size wasn't varied for this case."], "reacting_bonds": {"site_and_mechanism": "the two groups join and leave", "bonds_to_form": ["H159–H160"], "bonds_to_break": ["Si11–H159", "Si15–H160"]}, "outcome": "One saddle was found on the path.", "values": [{"quantity": "barrier", "definition": "The energy of the saddle less that of the surface before the step.", "eV": {"r²SCAN+rVV10": 2.33, "HSE06-D3(BJ)": 2.3, "rev-vdW-DF2": 2.08, "RPBE": 2.12, "ωB97M-V": 2.82}, "agreement": "The slab's 4 methods with dispersion span 0.74 eV, or 32% of r²SCAN+rVV10's value.", "zero_point_term_to_add_eV": {"r²SCAN+rVV10": -0.1}}, {"quantity": "reverse barrier", "definition": "The energy of the saddle less that of the path's end.", "eV": {"r²SCAN+rVV10": 0.05, "HSE06-D3(BJ)": 0.04, "rev-vdW-DF2": -0.09, "RPBE": 0.0, "ωB97M-V": 0.14}, "agreement": "The slab's 4 methods with dispersion disagree on the sign, and span 0.23 eV.", "zero_point_term_to_add_eV": {"r²SCAN+rVV10": 0.02}}, {"quantity": "largest rise", "definition": "Each method's own largest rise from one state to a later one, between the reactants and the products, among the states that it calculated. In r²SCAN+rVV10 it's from the surface before the step to the saddle.", "eV": {"r²SCAN+rVV10": 2.33, "HSE06-D3(BJ)": 2.34, "rev-vdW-DF2": 2.25, "RPBE": 2.12, "ωB97M-V": 2.82}, "agreement": "The slab's 4 methods with dispersion span 0.57 eV, or 24% of r²SCAN+rVV10's value.", "zero_point_term_to_add_eV": {"r²SCAN+rVV10": -0.1}}, {"quantity": "reaction energy", "definition": "The energy of the products apart less that of the surface before the step. It's negative where the step releases energy. The surface after is the lowest of 3 relaxed forms.", "eV": {"r²SCAN+rVV10": 2.32, "HSE06-D3(BJ)": 2.34, "rev-vdW-DF2": 2.25, "RPBE": 2.1, "ωB97M-V": 2.73}, "agreement": "The slab's 4 methods with dispersion agree on the sign, and span 0.48 eV, or 21% of r²SCAN+rVV10's value. RPBE, without dispersion, has the same sign as r²SCAN+rVV10.", "zero_point_term_to_add_eV": {"r²SCAN+rVV10": -0.16}}, {"quantity": "reaction energy before anything leaves", "definition": "The energy of the path's end less that of the surface before the step.", "eV": {"r²SCAN+rVV10": 2.28, "HSE06-D3(BJ)": 2.26, "rev-vdW-DF2": 2.16, "RPBE": 2.12, "ωB97M-V": 2.67}, "agreement": "The slab's 4 methods with dispersion agree on the sign, and span 0.51 eV, or 22% of r²SCAN+rVV10's value. RPBE, without dispersion, has the same sign as r²SCAN+rVV10.", "zero_point_term_to_add_eV": {"r²SCAN+rVV10": -0.11}}, {"quantity": "desorption energy of what leaves", "definition": "The energy of the products apart less that of the path's end. It includes the surface's relaxation afterwards, and no barrier to it was searched for.", "eV": {"r²SCAN+rVV10": 0.04, "HSE06-D3(BJ)": 0.08, "rev-vdW-DF2": 0.09, "RPBE": -0.02, "ωB97M-V": 0.05}, "agreement": "The slab's 4 methods with dispersion agree on the sign, and span 0.05 eV.", "zero_point_term_to_add_eV": {"r²SCAN+rVV10": -0.04}}], "rate_constants": {"about": "log₁₀ of rates in s⁻¹ over one saddle at one site, by harmonic transition-state theory. Each takes its method's energies, and r²SCAN+rVV10's quantum vibrations of the atoms that the zero-point terms cover, with those under 50 cm⁻¹ raised to that. The spread is that of the methods with dispersion. It isn't the whole error, since tunnelling, other paths, anharmonic motion and the other atoms' entropy are left out. None is given where a barrier is too low for the theory, or from a molecule that the method binds by under 3kT. They haven't been checked against measurements, and aren't rates of growth or etching.", "tables": [{"of": "From the surface before the step over the saddle.", "rates": [{"celsius": 400, "log10_per_second": {"r²SCAN+rVV10": -3.0, "HSE06-D3(BJ)": -2.8, "rev-vdW-DF2": -1.1, "RPBE": -1.5, "ωB97M-V": -6.7}, "spread_in_decades": 5.6}, {"celsius": 600, "log10_per_second": {"r²SCAN+rVV10": 1.0, "HSE06-D3(BJ)": 1.1, "rev-vdW-DF2": 2.4, "RPBE": 2.2, "ωB97M-V": -1.9}, "spread_in_decades": 4.3}, {"celsius": 800, "log10_per_second": {"r²SCAN+rVV10": 3.5, "HSE06-D3(BJ)": 3.6, "rev-vdW-DF2": 4.6, "RPBE": 4.4, "ωB97M-V": 1.2}, "spread_in_decades": 3.4}, {"celsius": 1000, "log10_per_second": {"r²SCAN+rVV10": 5.2, "HSE06-D3(BJ)": 5.3, "rev-vdW-DF2": 6.2, "RPBE": 6.0, "ωB97M-V": 3.2}, "spread_in_decades": 3.0}]}]}, "states": {"about": "All of these are r²SCAN+rVV10's, unless a key names another method. An atom's number is its place in the cell, and a bonded neighbour is any atom within about 1.3 times the sum of the covalent radii, which at a saddle can be a mere contact. Energies count from the surface before the step, with any arriving gas far away. An imaginary wavenumber is from DFT's curvature along a direction that the optimiser's model gave, so its size is a lower limit. Stiff vibrations are the harmonic ones above 1300 cm⁻¹, of the atoms around the reacting bonds alone. Bader's charges are left out where their basins were doubtful, and on a slab with covalent bonds between like atoms, where their signs can mislead. Löwdin's are on another scale, and are too positive by the electrons that their orbitals miss, as their mean shows. Atoms' moments are Hirshfeld's. A slab's gap and edges are those of the whole thin slab at its k-points, surface states and underside included, so they aren't the material's own. Those points omit Γ, so they can overstate even the slab's gap, and serve only to compare states. Where a molecule has no bound empty level, its LUMO is a state of its box. The dipole is the whole cell's, and is positive where its positive end is on top.", "in_order": [{"state": "the surface before the step", "is": "a minimum", "energy_eV": 0.0, "lengths_Å": {"H159–H160": 3.81, "Si11–H159": 1.49, "Si15–H160": 1.49}, "stiff_vibrations_per_cm": [2153, 2155, 2159, 2163], "bonded_neighbours_Å": {"Si11": "H159 1.49, Si27 2.35, Si12 2.41, Ge23 2.39", "Si15": "H160 1.49, Si31 2.35, Si27 2.35, Si16 2.41", "H159": "Si11 1.49", "H160": "Si15 1.49"}, "loewdin_charges_e": {"Si11": 0.18, "Si15": 0.15, "H159": -0.04, "H160": -0.04, "mean of all atoms": 0.04}, "gap_eV": {"r²SCAN+rVV10": 1.98, "HSE06-D3(BJ)": 2.44}, "band_edges_from_the_vacuum_eV": {"r²SCAN+rVV10": {"highest_filled": -5.37, "lowest_empty": -3.39}, "HSE06-D3(BJ)": {"highest_filled": -5.62, "lowest_empty": -3.18}}, "dipole_e_Å": 0.21}, {"state": "the path's start", "is": "a minimum", "energy_eV": 0.0, "lengths_Å": {"H159–H160": 3.81, "Si11–H159": 1.49, "Si15–H160": 1.49}}, {"state": "the saddle", "is": "a saddle", "energy_eV": 2.33, "lengths_Å": {"H159–H160": 0.79, "Si11–H159": 2.31, "Si15–H160": 2.31}, "angles_deg": {"Si11–H159–H160": 129, "Si15–H160–H159": 130}, "imaginary_wavenumber_per_cm": 304, "stiff_vibrations_per_cm": [2156, 2159, 3287], "bonded_neighbours_Å": {"Si11": "Si27 2.33, Si12 2.40, Ge23 2.40", "Si15": "Si27 2.33, Si31 2.35, Si16 2.40", "H159": "H160 0.79", "H160": "H159 0.79"}, "loewdin_charges_e": {"Si11": 0.05, "Si15": 0.02, "H159": 0.02, "H160": 0.02, "mean of all atoms": 0.04}, "moments_muB": {"cell": 0.0, "Si15": -0.33, "Si11": 0.32}, "gap_eV": {"r²SCAN+rVV10": 1.27, "HSE06-D3(BJ)": 1.59}, "dipole_e_Å": 0.18}, {"state": "the path's end", "is": "a minimum", "energy_eV": 2.28, "lengths_Å": {"H159–H160": 0.75, "Si11–H159": 3.03, "Si15–H160": 2.99}, "stiff_vibrations_per_cm": [2157, 2159, 4300], "bonded_neighbours_Å": {"Si11": "Si27 2.34, Si12 2.40, Ge23 2.38", "Si15": "Si27 2.33, Si31 2.34, Si16 2.40", "H159": "H160 0.75", "H160": "H159 0.75"}, "loewdin_charges_e": {"Si11": 0.05, "Si15": 0.02, "H159": 0.03, "H160": 0.03, "mean of all atoms": 0.04}, "moments_muB": {"cell": 0.0, "Si15": -0.53, "Si11": 0.53}, "gap_eV": {"r²SCAN+rVV10": 1.27, "HSE06-D3(BJ)": 1.58}, "dipole_e_Å": 0.19}, {"state": "the surface after the step", "is": "a minimum", "stiff_vibrations_per_cm": [2157, 2159], "bonded_neighbours_Å": {"Si11": "Si27 2.34, Si12 2.40, Ge23 2.38", "Si15": "Si31 2.34, Si27 2.34, Si16 2.40"}, "loewdin_charges_e": {"Si11": 0.05, "Si15": 0.03, "mean of all atoms": 0.04}, "moments_muB": {"cell": 0.0, "Si11": -0.58, "Si15": 0.57}, "gap_eV": {"r²SCAN+rVV10": 1.26, "HSE06-D3(BJ)": 1.57}, "band_edges_from_the_vacuum_eV": {"r²SCAN+rVV10": {"highest_filled": -5.13, "lowest_empty": -3.87}, "HSE06-D3(BJ)": {"highest_filled": -5.3, "lowest_empty": -3.73}}, "dipole_e_Å": 0.19}, {"state": "the leaving gas", "is": "a molecule of H₂", "lengths_Å": {"H159–H160": 0.74}, "stiff_vibrations_per_cm": [4427], "bonded_neighbours_Å": {"H159": "H160 0.74", "H160": "H159 0.74"}, "loewdin_charges_e": {"H159": 0.04, "H160": 0.04, "mean of all atoms": 0.04}, "homo_lumo_gap_eV": {"r²SCAN+rVV10": 10.91, "HSE06-D3(BJ)": 11.49}}]}, "structures": {"about": "Positions in Å of the reacting groups and the atoms that hold them, with the vacuum along +z. The slab is periodic in its plane, so two bonded atoms may be printed a cell apart. The minima and saddles are r²SCAN+rVV10's.", "the path's start": "Si11 8.42 7.72 15.02; Si12 10.83 7.69 14.99; Si15 8.41 11.54 14.99; Si16 10.82 11.53 14.99; Ge23 7.78 5.76 13.80; Si27 7.80 9.62 13.77; Si31 7.80 13.45 13.77; H159 7.89 7.73 16.41; H160 7.87 11.54 16.38", "the saddle": "Si11 8.43 7.76 14.97; Si12 10.83 7.70 14.98; Si15 8.42 11.50 14.94; Si16 10.82 11.53 14.98; Ge23 7.77 5.77 13.81; Si27 7.78 9.62 13.73; Si31 7.79 13.45 13.78; H159 8.17 9.24 16.72; H160 8.17 10.04 16.71", "the path's end": "Si11 8.43 7.70 14.97; Si12 10.83 7.69 14.99; Si15 8.43 11.55 14.92; Si16 10.83 11.54 14.99; Ge23 7.77 5.75 13.78; Si27 7.77 9.61 13.80; Si31 7.79 13.47 13.75; H159 8.21 9.30 17.53; H160 8.20 10.05 17.50"}, "run_times": ["relaxations with the learned potential PET-MAD and D3(BJ) (160 atoms): 25 s on 8 vCPUs (AMD EPYC).", "search for the step's paths with the learned potential PET-MAD and D3(BJ) (160 atoms): 466 s on 16 vCPUs (Intel Xeon).", "r²SCAN+rVV10 relaxation in our DFT code, with the learned potential PET-MAD choosing the steps, 6 runs (158 to 160 atoms): 45 to 226 s each on 16 vCPUs (AMD EPYC).", "r²SCAN+rVV10 single point in our DFT code, with a search for lower electronic states, 10 runs (158 to 160 atoms): 80 to 593 s each on 16 vCPUs (AMD EPYC).", "r²SCAN+rVV10 search for saddles and their ends in our DFT code, with the learned potential PET-MAD choosing the steps (160 atoms): 1,353 s on 16 vCPUs (AMD EPYC).", "r²SCAN+rVV10 relaxation of a molecule in our DFT code, with the learned potential PET-MAD choosing the steps (2 atoms): 22 s on 8 vCPUs (AMD EPYC).", "r²SCAN+rVV10 single point of a molecule in our DFT code, with a search for lower electronic states (2 atoms): 18 s on 8 vCPUs (AMD EPYC).", "rev-vdW-DF2 single point of a molecule in our DFT code, with a search for lower electronic states (2 atoms): 10 s on 8 vCPUs (AMD EPYC).", "RPBE single point of a molecule in our DFT code, with a search for lower electronic states (2 atoms): 6 s on 8 vCPUs (AMD EPYC).", "HSE06-D3(BJ) single point of a molecule in our DFT code, with a search for lower electronic states (2 atoms): 12 s on 8 vCPUs (AMD EPYC).", "ωB97M-V single point of a molecule in our DFT code, with a search for lower electronic states (2 atoms): 28 s on 8 vCPUs (AMD EPYC).", "rev-vdW-DF2 single point in our DFT code, with a search for lower electronic states (160 atoms): 87 s on 16 vCPUs (AMD EPYC).", "RPBE single point in our DFT code, with a search for lower electronic states (160 atoms): 61 s on 16 vCPUs (AMD EPYC).", "HSE06-D3(BJ) single point in our DFT code, with a search for lower electronic states (160 atoms): 23 s on one H200.", "ωB97M-V single point in our DFT code, with a search for lower electronic states (160 atoms): 63 s on one H200.", "rev-vdW-DF2 single points on 3 structures in our DFT code, with a search for lower electronic states (160 atoms): 465 s on 16 vCPUs (AMD EPYC).", "RPBE single points on 3 structures in our DFT code, with a search for lower electronic states (160 atoms): 419 s on 16 vCPUs (AMD EPYC).", "HSE06-D3(BJ) single points on 3 structures in our DFT code, with a search for lower electronic states (160 atoms): 66 s on one H200.", "ωB97M-V single points on 3 structures in our DFT code, with a search for lower electronic states (160 atoms): 327 s on one H200.", "r²SCAN+rVV10 force constants by finite differences in our DFT code, 4 runs (158 to 160 atoms): 763 to 4,392 s each on 16 vCPUs (AMD EPYC).", "r²SCAN+rVV10 force constants by finite differences in our DFT code (2 atoms): 22 s on 8 vCPUs (AMD EPYC)."]}